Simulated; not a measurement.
{"formula": "Pd2HfAl", "space_group": "Fm-3m", "property": "surface energy and work function", "of": {"face": "(1 1 1)", "termination": "half a plane of Al, with Pd at 0.92 Å beneath it as cut"}, "method": {"name": "r²SCAN on a slab", "program": "dft", "known_error": "In our r²SCAN tests, work functions were 0.2 eV too low on average and up to 0.7 (37 faces of 16 crystals), and five elements' mean surface energies within 21% of measurement; compounds' are untested."}, "notes": ["The surface stress is rough: in our test on one face of a metal, it went from 0.8 to 1.9 N/m with the mesh and the thickness.", "The cut leaves half of one plane on each side, and a face that ends in a whole plane can have very different values.", "The cut breaks 22.7 Pd–Al (2.77 Å), 17.0 Hf–Al (3.19 Å), 17.0 Pd–Pd (3.19 Å) and 11.3 Pd–Hf (2.77 Å) bonds per nm², for the two new faces together.", "The slab is bare and stoichiometric. A learned potential (PET-OMat) chose its cut and starting positions, from which r²SCAN relaxed it. A reconstruction may have been missed, and no other thickness was tried.", "The values leave out spin–orbit coupling."], "structure": {"cell": {"a": 6.386}, "sites": [["Pd", "8c", 0.25, 0.25, 0.25], ["Hf", "4a", 0, 0, 0], ["Al", "4b", 0.5, 0.5, 0.5]], "relaxed_in": "r²SCAN", "starting_structure": "a calculated one from the Materials Project", "slab": {"atoms": 32, "thickness_A": 14.7, "surface_cell": {"a": 4.52, "b": 7.82, "gamma": 90.0}}}, "values": {"surface_energy_J_per_m2": 1.73, "work_function_eV": 4.67, "tensile_surface_stress_averaged_over_directions_N_per_m": 1.6, "outer_atoms_move_out_from_slab_middle_A": {"Al": -0.3}}, "ground_state": {"method": "r²SCAN", "program": "dft", "energy_above_hull_meV_per_atom": 0, "magnetic_order": "none"}, "notes_on_the_results": {"notes": ["Another cut of this face gives 1.86 J/m², as the mean of its two sides."]}, "run_times": {"this_property": ["The learned potential PET-OMat, first guess at the structure, which DFT may not use (4 atoms): 17 s on 4 vCPUs (Intel Xeon).", "The learned potential PET-OMat, screening and relaxations of candidate slabs, 3 runs (at most 112 atoms): from 33 s (1 face) to 99 s (8 faces) on 16 vCPUs, summing to 2.9 min.", "r²SCAN relaxation in a fixed cell, 5 runs (cell with vacuum): from 17 s (16 atoms, 64 k-points, 6 steps) to 49 s (32 atoms, 40 k-points, 6 steps) on 16 vCPUs (AMD EPYC), summing to 2.5 min.", "r²SCAN single point, 4 runs (cell with vacuum): from 23 s (20 atoms, 144 k-points) to 40 s (32 atoms, 84 k-points) on 16 vCPUs (AMD EPYC), summing to 2.0 min.", "r²SCAN single point, 5 runs: from 26 s (4 atoms, 2,592 k-points) to 85 s (8 atoms, 1,512 k-points) on 4 vCPUs (AMD EPYC), summing to 3.8 min.", "Together these used 2.3 vCPU-hours.", "These runs were for 5 cuts of its faces together."]}}